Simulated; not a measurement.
{"material": "amorphous Ba₀.₅P₀.₅O₁.₅N₀.₁₇ on GaN", "family": "amorphous insulators on GaN and silicon carbide", "design": {"channel": "GaN", "host": "Ba", "guest": "P", "share": 0.5, "nitrogen": 0.1}, "what": "one periodic stack of amorphous Ba₀.₅P₀.₅O₁.₅N₀.₁₇ and GaN(0001), with two interfaces", "formula": "Ba20Ga120H18N128O67P20", "method": "Quenched from the melt with the learned potential PET-MAD, and partly relaxed in r²SCAN with the channel's inner planes held. The barriers use this stack's line-up, HSE06 edges for the channel, and dielectric-dependent PBE0 edges for the vibrating glass. The channel is two mirrored halves, whose backs are capped with hydrogen and face each other across a gap.", "check_against_measurements": {"summary": "Barriers for holes were compared with 18 photoemission values from three groups, mostly of simple oxides on GaN. A change of insulator within one group's values was 0.63 eV off, against 1.03 eV for predicting no change, but among the metal oxides alone it was hardly better than predicting no change. Barriers for electrons failed the same check (1.6 eV off, no better than no change), and oxynitrides, the interface's own dipole and the other properties are unchecked.", "properties": {"barrier for holes": {"bar": "missed, with an error in a change of 0.63 eV, where 0.5 was allowed and predicting no change gives 1.03", "least_change_taken_as_resolved": "0.65 eV"}}, "failed": {"barrier for electrons": "an error in a change of 1.63 eV, against a bar of 0.50 and 1.60 for predicting no change"}}, "known_limit": "Against 12 measured cases on GaN and SiC, ten of this method's conduction edges were within about 0.8 eV, as often high as low. MgO's was about 3 eV too low, and that of an oxide of Al and Ti 1.5 eV too high. So a change in the barrier for electrons between insulators was no better than predicting none.", "caveats": ["By our own rule, a cell is partly crystallised if its cations' strongest Bragg peak is over half a perfect crystal's. Glassy ones have 0.15 to 0.4 of it, and some lie between.", "The hybrid's gaps of these glasses can miss those of real films by about 2 eV either way. Silica's is 9.9 eV against a measured 8.9 (Afanas'ev and Stesmans, 2000), and MgO's barriers on GaN are 2.3 eV for holes and 0.1 for electrons, against a measured 1.2 and 2.8 (Supardan and colleagues, 2019)."], "quench_ps": 13.8, "partly_crystallised": false, "strongest_bragg_peak_of_the_cations": 0.203, "barriers_ev": {"electrons": 3.171, "holes": 0.64}, "r2scan_gap_at_one_k_point_ev": 1.543, "largest_force_left_ev_angstrom": 0.119, "structure_from_learned_potential": {"lattice_angstrom": [[9.567, 5.524, 0.0], [-9.567, 5.524, 0.0], [0.0, 0.0, 49.93]], "sites_fractional": [["Ga", 0.0033, 0.5129, 0.5618], ["Ga", 0.1697, 0.8344, 0.5526], ["Ga", 0.009, 0.0047, 0.5676], ["Ga", 0.1683, 0.3386, 0.5622], ["Ga", 0.3344, 0.6667, 0.5593], ["Ga", 0.3417, 0.1713, 0.5633], ["Ga", 0.5004, 0.5017, 0.5598], ["Ga", 0.6644, 0.8345, 0.5613], ["Ga", 0.498, 0.9967, 0.5591], ["Ga", 0.6714, 0.3365, 0.5643], ["Ga", 0.8318, 0.671, 0.5656], ["Ga", 0.8355, 0.1664, 0.5646], ["N", 0.1733, 0.6701, 0.5464], ["N", 0.335, 0.0058, 0.5478], ["N", 0.1725, 0.1716, 0.5515], ["N", 0.3328, 0.4996, 0.5477], ["N", 0.5013, 0.8325, 0.5468], ["N", 0.5038, 0.3357, 0.5495], ["N", 0.6664, 0.6693, 0.5494], ["N", 0.8388, 0.9986, 0.5512], ["N", 0.6674, 0.1659, 0.5501], ["N", 0.8314, 0.5051, 0.5498], ["N", 0.0022, 0.8368, 0.5501], ["N", 0.0013, 0.3391, 0.5504], ["Ga", 0.167, 0.6646, 0.5079], ["Ga", 0.3356, 0.0032, 0.5084], ["Ga", 0.1671, 0.1667, 0.5112], ["Ga", 0.3329, 0.4991, 0.5091], ["Ga", 0.5007, 0.8329, 0.5087], ["Ga", 0.5011, 0.3334, 0.5102], ["Ga", 0.6672, 0.6673, 0.5102], ["Ga", 0.8347, 0.0003, 0.5113], ["Ga", 0.6684, 0.1679, 0.5106], ["Ga", 0.8323, 0.5008, 0.5108], ["Ga", 0.9964, 0.8337, 0.5101], ["Ga", 0.9999, 0.3338, 0.5108], ["N", 0.0, 0.5, 0.4971], ["N", 0.1667, 0.8333, 0.4971], ["N", 0.0, 0.0, 0.4971], ["N", 0.1667, 0.3333, 0.4971], ["N", 0.3333, 0.6667, 0.4971], ["N", 0.3333, 0.1667, 0.4971], ["N", 0.5, 0.5, 0.4971], ["N", 0.6667, 0.8333, 0.4971], ["N", 0.5, 0.0, 0.4971], ["N", 0.6667, 0.3333, 0.4971], ["N", 0.8333, 0.6667, 0.4971], ["N", 0.8333, 0.1667, 0.4971], ["Ga", 0.0, 0.5, 0.4579], ["Ga", 0.1667, 0.8333, 0.4579], ["Ga", 0.0, 0.0, 0.4579], ["Ga", 0.1667, 0.3333, 0.4579], ["Ga", 0.3333, 0.6667, 0.4579], ["Ga", 0.3333, 0.1667, 0.4579], ["Ga", 0.5, 0.5, 0.4579], ["Ga", 0.6667, 0.8333, 0.4579], ["Ga", 0.5, 0.0, 0.4579], ["Ga", 0.6667, 0.3333, 0.4579], ["Ga", 0.8333, 0.6667, 0.4579], ["Ga", 0.8333, 0.1667, 0.4579], ["N", 0.1667, 0.6667, 0.4451], ["N", 0.3333, 1.0, 0.4451], ["N", 0.1667, 0.1667, 0.4451], ["N", 0.3333, 0.5, 0.4451], ["N", 0.5, 0.8333, 0.4451], ["N", 0.5, 0.3333, 0.4451], ["N", 0.6667, 0.6667, 0.4451], ["N", 0.8333, 1.0, 0.4451], ["N", 0.6667, 0.1667, 0.4451], ["N", 0.8333, 0.5, 0.4451], ["N", 0.0, 0.8333, 0.4451], ["N", 1.0, 0.3333, 0.4451], ["Ga", 0.1667, 0.6667, 0.4059], ["Ga", 0.3333, 1.0, 0.4059], ["Ga", 0.1667, 0.1667, 0.4059], ["Ga", 0.3333, 0.5, 0.4059], ["Ga", 0.5, 0.8333, 0.4059], ["Ga", 0.5, 0.3333, 0.4059], ["Ga", 0.6667, 0.6667, 0.4059], ["Ga", 0.8333, 1.0, 0.4059], ["Ga", 0.6667, 0.1667, 0.4059], ["Ga", 0.8333, 0.5, 0.4059], ["Ga", 0.0, 0.8333, 0.4059], ["Ga", 1.0, 0.3333, 0.4059], ["N", 0.0, 0.5, 0.3931], ["N", 0.1667, 0.8333, 0.3931], ["N", 0.0, 0.0, 0.3931], ["N", 0.1667, 0.3333, 0.3931], ["N", 0.3333, 0.6667, 0.3931], ["N", 0.3333, 0.1667, 0.3931], ["N", 0.5, 0.5, 0.3931], ["N", 0.6667, 0.8333, 0.3931], ["N", 0.5, 0.0, 0.3931], ["N", 0.6667, 0.3333, 0.3931], ["N", 0.8333, 0.6667, 0.3931], ["N", 0.8333, 0.1667, 0.3931], ["Ga", 0.0, 0.5, 0.3539], ["Ga", 0.1667, 0.8333, 0.3539], ["Ga", 0.0, 0.0, 0.3539], ["Ga", 0.1667, 0.3333, 0.3539], ["Ga", 0.3333, 0.6667, 0.3539], ["Ga", 0.3333, 0.1667, 0.3539], ["Ga", 0.5, 0.5, 0.3539], ["Ga", 0.6667, 0.8333, 0.3539], ["Ga", 0.5, 0.0, 0.3539], ["Ga", 0.6667, 0.3333, 0.3539], ["Ga", 0.8333, 0.6667, 0.3539], ["Ga", 0.8333, 0.1667, 0.3539], ["N", 0.1667, 0.6667, 0.3411], ["N", 0.3333, 1.0, 0.3411], ["N", 0.1667, 0.1667, 0.3411], ["N", 0.3333, 0.5, 0.3411], ["N", 0.5, 0.8333, 0.3411], ["N", 0.5, 0.3333, 0.3411], ["N", 0.6667, 0.6667, 0.3411], ["N", 0.8333, 1.0, 0.3411], ["N", 0.6667, 0.1667, 0.3411], ["N", 0.8333, 0.5, 0.3411], ["N", 0.0, 0.8333, 0.3411], ["N", 1.0, 0.3333, 0.3411], ["H", 0.3333, 1.0, 0.3206], ["H", 0.1667, 0.1667, 0.3206], ["H", 0.3333, 0.5, 0.3206], ["H", 0.5, 0.8333, 0.3206], ["H", 0.6667, 0.6667, 0.3206], ["H", 0.6667, 0.1667, 0.3206], ["H", 0.8333, 0.5, 0.3206], ["H", 0.0, 0.8333, 0.3206], ["H", 1.0, 0.3333, 0.3206], ["Ga", 0.0003, 0.5007, 0.0009], ["Ga", 0.1652, 0.8366, 0.0015], ["Ga", 0.0021, 0.0008, 0.0011], ["Ga", 0.1683, 0.3388, 0.9996], ["Ga", 0.3322, 0.6683, 0.0024], ["Ga", 0.3337, 0.1679, 0.0003], ["Ga", 0.503, 0.5079, 0.9991], ["Ga", 0.6708, 0.8319, 0.0007], ["Ga", 0.5039, 0.0054, 0.0023], ["Ga", 0.6707, 0.3331, 0.9998], ["Ga", 0.8382, 0.666, 0.9977], ["Ga", 0.8306, 0.166, 0.9975], ["N", 0.1655, 0.6704, 0.0135], ["N", 0.3347, 0.0025, 0.0135], ["N", 0.1681, 0.1721, 0.0125], ["N", 0.3355, 0.502, 0.0132], ["N", 0.5029, 0.8348, 0.0122], ["N", 0.5017, 0.3374, 0.0104], ["N", 0.6706, 0.6658, 0.0129], ["N", 0.8352, 0.0012, 0.0119], ["N", 0.6691, 0.169, 0.0143], ["N", 0.8339, 0.4974, 0.0131], ["N", 0.9998, 0.835, 0.0136], ["N", 0.999, 0.3312, 0.0123], ["Ga", 0.1657, 0.667, 0.0525], ["Ga", 0.3334, 0.0003, 0.0525], ["Ga", 0.1668, 0.1677, 0.0519], ["Ga", 0.3337, 0.4994, 0.0522], ["Ga", 0.501, 0.8337, 0.0522], ["Ga", 0.5009, 0.3343, 0.0512], ["Ga", 0.6678, 0.6661, 0.0518], ["Ga", 0.8338, 0.001, 0.0516], ["Ga", 0.6682, 0.1679, 0.0524], ["Ga", 0.8333, 0.4998, 0.0518], ["Ga", 0.9991, 0.8328, 0.0522], ["Ga", 0.9992, 0.3323, 0.0515], ["N", 0.0, 0.5, 0.0648], ["N", 0.1667, 0.8333, 0.0648], ["N", 0.0, 0.0, 0.0648], ["N", 0.1667, 0.3333, 0.0648], ["N", 0.3333, 0.6667, 0.0648], ["N", 0.3333, 0.1667, 0.0648], ["N", 0.5, 0.5, 0.0648], ["N", 0.6667, 0.8333, 0.0648], ["N", 0.5, 0.0, 0.0648], ["N", 0.6667, 0.3333, 0.0648], ["N", 0.8333, 0.6667, 0.0648], ["N", 0.8333, 0.1667, 0.0648], ["Ga", 0.0, 0.5, 0.104], ["Ga", 0.1667, 0.8333, 0.104], ["Ga", 0.0, 0.0, 0.104], ["Ga", 0.1667, 0.3333, 0.104], ["Ga", 0.3333, 0.6667, 0.104], ["Ga", 0.3333, 0.1667, 0.104], ["Ga", 0.5, 0.5, 0.104], ["Ga", 0.6667, 0.8333, 0.104], ["Ga", 0.5, 0.0, 0.104], ["Ga", 0.6667, 0.3333, 0.104], ["Ga", 0.8333, 0.6667, 0.104], ["Ga", 0.8333, 0.1667, 0.104], ["N", 0.1667, 0.6667, 0.1169], ["N", 0.3333, 1.0, 0.1169], ["N", 0.1667, 0.1667, 0.1169], ["N", 0.3333, 0.5, 0.1169], ["N", 0.5, 0.8333, 0.1169], ["N", 0.5, 0.3333, 0.1169], ["N", 0.6667, 0.6667, 0.1169], ["N", 0.8333, 1.0, 0.1169], ["N", 0.6667, 0.1667, 0.1169], ["N", 0.8333, 0.5, 0.1169], ["N", 0.0, 0.8333, 0.1169], ["N", 1.0, 0.3333, 0.1169], ["Ga", 0.1667, 0.6667, 0.156], ["Ga", 0.3333, 1.0, 0.156], ["Ga", 0.1667, 0.1667, 0.156], ["Ga", 0.3333, 0.5, 0.156], ["Ga", 0.5, 0.8333, 0.156], ["Ga", 0.5, 0.3333, 0.156], ["Ga", 0.6667, 0.6667, 0.156], ["Ga", 0.8333, 1.0, 0.156], ["Ga", 0.6667, 0.1667, 0.156], ["Ga", 0.8333, 0.5, 0.156], ["Ga", 0.0, 0.8333, 0.156], ["Ga", 1.0, 0.3333, 0.156], ["N", 0.0, 0.5, 0.1689], ["N", 0.1667, 0.8333, 0.1689], ["N", 0.0, 0.0, 0.1689], ["N", 0.1667, 0.3333, 0.1689], ["N", 0.3333, 0.6667, 0.1689], ["N", 0.3333, 0.1667, 0.1689], ["N", 0.5, 0.5, 0.1689], ["N", 0.6667, 0.8333, 0.1689], ["N", 0.5, 0.0, 0.1689], ["N", 0.6667, 0.3333, 0.1689], ["N", 0.8333, 0.6667, 0.1689], ["N", 0.8333, 0.1667, 0.1689], ["Ga", 0.0, 0.5, 0.2081], ["Ga", 0.1667, 0.8333, 0.2081], ["Ga", 0.0, 0.0, 0.2081], ["Ga", 0.1667, 0.3333, 0.2081], ["Ga", 0.3333, 0.6667, 0.2081], ["Ga", 0.3333, 0.1667, 0.2081], ["Ga", 0.5, 0.5, 0.2081], ["Ga", 0.6667, 0.8333, 0.2081], ["Ga", 0.5, 0.0, 0.2081], ["Ga", 0.6667, 0.3333, 0.2081], ["Ga", 0.8333, 0.6667, 0.2081], ["Ga", 0.8333, 0.1667, 0.2081], ["N", 0.1667, 0.6667, 0.2209], ["N", 0.3333, 1.0, 0.2209], ["N", 0.1667, 0.1667, 0.2209], ["N", 0.3333, 0.5, 0.2209], ["N", 0.5, 0.8333, 0.2209], ["N", 0.5, 0.3333, 0.2209], ["N", 0.6667, 0.6667, 0.2209], ["N", 0.8333, 1.0, 0.2209], ["N", 0.6667, 0.1667, 0.2209], ["N", 0.8333, 0.5, 0.2209], ["N", 0.0, 0.8333, 0.2209], ["N", 1.0, 0.3333, 0.2209], ["H", 0.3333, 1.0, 0.2413], ["H", 0.1667, 0.1667, 0.2413], ["H", 0.3333, 0.5, 0.2413], ["H", 0.5, 0.8333, 0.2413], ["H", 0.6667, 0.6667, 0.2413], ["H", 0.6667, 0.1667, 0.2413], ["H", 0.8333, 0.5, 0.2413], ["H", 0.0, 0.8333, 0.2413], ["H", 1.0, 0.3333, 0.2413], ["O", 0.4121, 0.0334, 0.8296], ["O", 0.1863, 0.542, 0.9228], ["O", 0.8363, 0.3772, 0.7402], ["P", 0.4397, 0.9787, 0.6509], ["Ba", 0.9186, 0.7282, 0.8413], ["P", 0.9328, 0.207, 0.8767], ["O", 0.0501, 0.3972, 0.7159], ["O", 0.0212, 0.9944, 0.7949], ["P", 0.4206, 0.4431, 0.7433], ["O", 0.3676, 0.5183, 0.6399], ["O", 0.1697, 0.3048, 0.8101], ["O", 0.4861, 0.5415, 0.889], ["Ba", 0.8258, 0.9683, 0.6289], ["Ba", 0.2847, 0.1589, 0.7931], ["N", 0.9299, 0.3532, 0.8785], ["O", 0.9325, 0.6204, 0.6528], ["O", 0.4995, 0.3052, 0.6406], ["P", 0.9032, 0.56, 0.6815], ["O", 0.0108, 0.8696, 0.7509], ["O", 0.4953, 0.5477, 0.9616], ["O", 0.5941, 0.0198, 0.8036], ["O", 0.2581, 0.3797, 0.8572], ["O", 0.4152, 0.9098, 0.5922], ["N", 0.8888, 0.4064, 0.6793], ["Ba", 0.8842, 0.524, 0.9264], ["O", 0.7156, 0.8098, 0.6727], ["O", 0.674, 0.3015, 0.9626], ["Ba", 0.325, 0.6455, 0.8689], ["Ba", 0.8771, 0.9688, 0.711], ["Ba", 0.9301, 0.3816, 0.6257], ["O", 0.8258, 0.7203, 0.6], ["O", 0.3898, 0.1605, 0.5999], ["O", 0.8345, 0.1742, 0.7003], ["P", 0.1671, 0.0059, 0.9528], ["N", 0.7906, 0.1427, 0.9609], ["O", 0.04, 0.5004, 0.9641], ["Ba", 0.2855, 0.2776, 0.902], ["P", 0.4375, 0.9349, 0.8071], ["Ba", 0.2333, 0.2095, 0.6455], ["N", 0.4515, 0.8459, 0.6392], ["O", 0.8652, 0.6484, 0.9637], ["O", 0.189, 0.3886, 0.9622], ["P", 0.9852, 0.472, 0.8551], ["P", 0.2878, 0.1896, 0.7122], ["Ba", 0.087, 0.8031, 0.6182], ["O", 0.5473, 0.4331, 0.7347], ["O", 0.3582, 0.9102, 0.8747], ["O", 0.2984, 0.9689, 0.6486], ["O", 0.0315, 0.0002, 0.9634], ["O", 0.6819, 0.8016, 0.9637], ["N", 0.6671, 0.3345, 0.6018], ["O", 0.2958, 0.1437, 0.9632], ["P", 0.5789, 0.6815, 0.9449], ["P", 0.5289, 0.2354, 0.6171], ["O", 0.3718, 0.143, 0.8687], ["O", 0.6269, 0.1435, 0.9225], ["P", 0.9529, 0.3145, 0.6903], ["O", 0.3824, 0.7889, 0.8189], ["O", 0.3516, 0.9338, 0.7828], ["O", 0.0428, 0.2945, 0.6696], ["O", 0.756, 0.5309, 0.6899], ["P", 0.3159, 0.9966, 0.857], ["P", 0.9263, 0.879, 0.7752], ["O", 0.2807, 0.3051, 0.7308], ["Ba", 0.2118, 0.8442, 0.7326], ["P", 0.1324, 0.3322, 0.8383], ["P", 0.9893, 0.4191, 0.7441], ["Ba", 0.3616, 0.8739, 0.9272], ["O", 0.0563, 0.6177, 0.8686], ["O", 0.5175, 0.0373, 0.9654], ["O", 0.3862, 0.2662, 0.6892], ["O", 0.0803, 0.5749, 0.7513], ["P", 0.4589, 0.8182, 0.6083], ["P", 0.3501, 0.5172, 0.6098], ["O", 0.2105, 0.3872, 0.6004], ["O", 0.4908, 0.9959, 0.6797], ["O", 0.3956, 0.4231, 0.7734], ["O", 0.782, 0.0855, 0.8797], ["Ba", 0.8075, 0.5915, 0.744], ["N", 0.9929, 0.1924, 0.8478], ["O", 0.6759, 0.654, 0.9249], ["O", 0.6066, 0.8457, 0.5988], ["O", 0.8583, 0.4549, 0.8389], ["O", 0.8505, 0.1614, 0.6001], ["O", 0.4166, 0.5705, 0.733], ["O", 0.01, 0.6618, 0.7017], ["O", 0.7393, 0.7252, 0.8771], ["Ba", 0.6492, 0.2285, 0.8698], ["O", 0.3434, 0.1161, 0.7304], ["O", 0.1412, 0.0912, 0.7016], ["N", 0.1033, 0.4647, 0.8359], ["O", 0.2993, 0.655, 0.9656], ["O", 0.0529, 0.0203, 0.6032], ["Ba", 0.8638, 0.1265, 0.7981], ["O", 0.0315, 0.5814, 0.5951], ["P", 0.6614, 0.1588, 0.9523], ["Ba", 0.6758, 0.5751, 0.6388], ["Ba", 0.4752, 0.6994, 0.6832], ["O", 0.8193, 0.9149, 0.7631], ["O", 0.1707, 0.0022, 0.9228], ["Ba", 0.8317, 0.9802, 0.9232], ["O", 0.5474, 0.112, 0.6324], ["O", 0.678, 0.4808, 0.8923], ["O", 0.0224, 0.1979, 0.8996], ["O", 0.167, 0.9291, 0.8477], ["O", 0.4743, 0.5071, 0.5973], ["O", 0.1796, 0.8803, 0.9643], ["O", 0.8551, 0.736, 0.7893], ["Ba", 0.6156, 0.2538, 0.702], ["Ba", 0.2535, 0.5511, 0.7868], ["N", 0.3492, 0.6567, 0.5986], ["P", 0.6403, 0.5965, 0.8931], ["P", 0.1799, 0.5178, 0.9525], ["O", 0.5063, 0.7383, 0.9278], ["O", 0.0115, 0.3309, 0.7646]]}, "structure_after_r2scan": {"lattice_angstrom": [[9.567, 5.524, 0.0], [-9.567, 5.524, 0.0], [0.0, 0.0, 49.93]], "sites_fractional": [["Ga", 0.0031, 0.5125, 0.5617], ["Ga", 0.1676, 0.831, 0.5542], ["Ga", 0.0038, 0.0024, 0.5682], ["Ga", 0.1668, 0.3365, 0.562], ["Ga", 0.3341, 0.6647, 0.5591], ["Ga", 0.3399, 0.1682, 0.5634], ["Ga", 0.4989, 0.4995, 0.5601], ["Ga", 0.6648, 0.833, 0.5615], ["Ga", 0.4972, 0.9945, 0.559], ["Ga", 0.6678, 0.3324, 0.5646], ["Ga", 0.8287, 0.6654, 0.5654], ["Ga", 0.8328, 0.1647, 0.5644], ["N", 0.1733, 0.6688, 0.5463], ["N", 0.3333, 0.0027, 0.548], ["N", 0.1702, 0.1685, 0.5518], ["N", 0.3317, 0.4975, 0.5475], ["N", 0.5011, 0.8306, 0.5467], ["N", 0.5014, 0.3334, 0.5495], ["N", 0.6644, 0.667, 0.5493], ["N", 0.837, 0.9978, 0.5509], ["N", 0.6651, 0.1638, 0.5497], ["N", 0.829, 0.5004, 0.5497], ["N", 0.0004, 0.8345, 0.5506], ["N", 0.0003, 0.3379, 0.5504], ["Ga", 0.1671, 0.665, 0.508], ["Ga", 0.3348, 0.0024, 0.5088], ["Ga", 0.1667, 0.1663, 0.5115], ["Ga", 0.3329, 0.499, 0.5092], ["Ga", 0.5008, 0.8328, 0.5087], ["Ga", 0.5009, 0.3332, 0.5104], ["Ga", 0.6668, 0.6671, 0.5103], ["Ga", 0.8344, 0.0001, 0.5113], ["Ga", 0.6679, 0.1677, 0.5106], ["Ga", 0.8317, 0.5001, 0.5109], ["Ga", 0.9967, 0.8337, 0.5106], ["Ga", 0.9998, 0.3337, 0.5109], ["N", 0.0, 0.5, 0.4971], ["N", 0.1667, 0.8333, 0.4971], ["N", 0.0, 0.0, 0.4971], ["N", 0.1667, 0.3333, 0.4971], ["N", 0.3333, 0.6667, 0.4971], ["N", 0.3333, 0.1667, 0.4971], ["N", 0.5, 0.5, 0.4971], ["N", 0.6667, 0.8333, 0.4971], ["N", 0.5, 0.0, 0.4971], ["N", 0.6667, 0.3333, 0.4971], ["N", 0.8333, 0.6667, 0.4971], ["N", 0.8333, 0.1667, 0.4971], ["Ga", 0.0, 0.5, 0.4579], ["Ga", 0.1667, 0.8333, 0.4579], ["Ga", 0.0, 0.0, 0.4579], ["Ga", 0.1667, 0.3333, 0.4579], ["Ga", 0.3333, 0.6667, 0.4579], ["Ga", 0.3333, 0.1667, 0.4579], ["Ga", 0.5, 0.5, 0.4579], ["Ga", 0.6667, 0.8333, 0.4579], ["Ga", 0.5, 0.0, 0.4579], ["Ga", 0.6667, 0.3333, 0.4579], ["Ga", 0.8333, 0.6667, 0.4579], ["Ga", 0.8333, 0.1667, 0.4579], ["N", 0.1667, 0.6667, 0.4451], ["N", 0.3333, 1.0, 0.4451], ["N", 0.1667, 0.1667, 0.4451], ["N", 0.3333, 0.5, 0.4451], ["N", 0.5, 0.8333, 0.4451], ["N", 0.5, 0.3333, 0.4451], ["N", 0.6667, 0.6667, 0.4451], ["N", 0.8333, 1.0, 0.4451], ["N", 0.6667, 0.1667, 0.4451], ["N", 0.8333, 0.5, 0.4451], ["N", 0.0, 0.8333, 0.4451], ["N", 1.0, 0.3333, 0.4451], ["Ga", 0.1667, 0.6667, 0.4059], ["Ga", 0.3333, 1.0, 0.4059], ["Ga", 0.1667, 0.1667, 0.4059], ["Ga", 0.3333, 0.5, 0.4059], ["Ga", 0.5, 0.8333, 0.4059], ["Ga", 0.5, 0.3333, 0.4059], ["Ga", 0.6667, 0.6667, 0.4059], ["Ga", 0.8333, 1.0, 0.4059], ["Ga", 0.6667, 0.1667, 0.4059], ["Ga", 0.8333, 0.5, 0.4059], ["Ga", 0.0, 0.8333, 0.4059], ["Ga", 1.0, 0.3333, 0.4059], ["N", 0.0, 0.5, 0.3931], ["N", 0.1667, 0.8333, 0.3931], ["N", 0.0, 0.0, 0.3931], ["N", 0.1667, 0.3333, 0.3931], ["N", 0.3333, 0.6667, 0.3931], ["N", 0.3333, 0.1667, 0.3931], ["N", 0.5, 0.5, 0.3931], ["N", 0.6667, 0.8333, 0.3931], ["N", 0.5, 0.0, 0.3931], ["N", 0.6667, 0.3333, 0.3931], ["N", 0.8333, 0.6667, 0.3931], ["N", 0.8333, 0.1667, 0.3931], ["Ga", 0.0, 0.5, 0.3539], ["Ga", 0.1667, 0.8333, 0.3539], ["Ga", 0.0, 0.0, 0.3539], ["Ga", 0.1667, 0.3333, 0.3539], ["Ga", 0.3333, 0.6667, 0.3539], ["Ga", 0.3333, 0.1667, 0.3539], ["Ga", 0.5, 0.5, 0.3539], ["Ga", 0.6667, 0.8333, 0.3539], ["Ga", 0.5, 0.0, 0.3539], ["Ga", 0.6667, 0.3333, 0.3539], ["Ga", 0.8333, 0.6667, 0.3539], ["Ga", 0.8333, 0.1667, 0.3539], ["N", 0.1667, 0.6667, 0.3411], ["N", 0.3333, 1.0, 0.3411], ["N", 0.1667, 0.1667, 0.3411], ["N", 0.3333, 0.5, 0.3411], ["N", 0.5, 0.8333, 0.3411], ["N", 0.5, 0.3333, 0.3411], ["N", 0.6667, 0.6667, 0.3411], ["N", 0.8333, 1.0, 0.3411], ["N", 0.6667, 0.1667, 0.3411], ["N", 0.8333, 0.5, 0.3411], ["N", 0.0, 0.8333, 0.3411], ["N", 1.0, 0.3333, 0.3411], ["H", 0.3333, 1.0, 0.3206], ["H", 0.1667, 0.1667, 0.3206], ["H", 0.3333, 0.5, 0.3206], ["H", 0.5, 0.8333, 0.3206], ["H", 0.6667, 0.6667, 0.3206], ["H", 0.6667, 0.1667, 0.3206], ["H", 0.8333, 0.5, 0.3206], ["H", 0.0, 0.8333, 0.3206], ["H", 1.0, 0.3333, 0.3206], ["Ga", 0.9981, 0.4992, 0.0009], ["Ga", 0.1645, 0.8352, 0.0013], ["Ga", 0.0017, 0.9996, 0.0012], ["Ga", 0.1664, 0.3381, 0.9994], ["Ga", 0.33, 0.6661, 0.0021], ["Ga", 0.3327, 0.1669, 0.0003], ["Ga", 0.5015, 0.5063, 0.9993], ["Ga", 0.6693, 0.8295, 0.0004], ["Ga", 0.502, 0.0032, 0.0023], ["Ga", 0.669, 0.3311, 0.9995], ["Ga", 0.8363, 0.664, 0.9972], ["Ga", 0.8284, 0.1639, 0.9974], ["N", 0.164, 0.6691, 0.0136], ["N", 0.3334, 0.0014, 0.0136], ["N", 0.1673, 0.1718, 0.0124], ["N", 0.3338, 0.5007, 0.0132], ["N", 0.5013, 0.8325, 0.0121], ["N", 0.5007, 0.3361, 0.0105], ["N", 0.6694, 0.6644, 0.0129], ["N", 0.834, 0.9992, 0.0118], ["N", 0.6674, 0.1672, 0.0144], ["N", 0.832, 0.4958, 0.013], ["N", 0.9988, 0.8333, 0.0134], ["N", 0.9972, 0.3299, 0.0123], ["Ga", 0.1655, 0.667, 0.0525], ["Ga", 0.3332, 0.0002, 0.0524], ["Ga", 0.1666, 0.1679, 0.0518], ["Ga", 0.3334, 0.4993, 0.0521], ["Ga", 0.5007, 0.8334, 0.052], ["Ga", 0.5008, 0.3342, 0.0512], ["Ga", 0.6678, 0.666, 0.0517], ["Ga", 0.8335, 0.0007, 0.0514], ["Ga", 0.6679, 0.1677, 0.0524], ["Ga", 0.833, 0.4997, 0.0517], ["Ga", 0.9988, 0.8324, 0.052], ["Ga", 0.999, 0.3321, 0.0514], ["N", 0.0, 0.5, 0.0648], ["N", 0.1667, 0.8333, 0.0648], ["N", 0.0, 0.0, 0.0648], ["N", 0.1667, 0.3333, 0.0648], ["N", 0.3333, 0.6667, 0.0648], ["N", 0.3333, 0.1667, 0.0648], ["N", 0.5, 0.5, 0.0648], ["N", 0.6667, 0.8333, 0.0648], ["N", 0.5, 0.0, 0.0648], ["N", 0.6667, 0.3333, 0.0648], ["N", 0.8333, 0.6667, 0.0648], ["N", 0.8333, 0.1667, 0.0648], ["Ga", 0.0, 0.5, 0.104], ["Ga", 0.1667, 0.8333, 0.104], ["Ga", 0.0, 0.0, 0.104], ["Ga", 0.1667, 0.3333, 0.104], ["Ga", 0.3333, 0.6667, 0.104], ["Ga", 0.3333, 0.1667, 0.104], ["Ga", 0.5, 0.5, 0.104], ["Ga", 0.6667, 0.8333, 0.104], ["Ga", 0.5, 0.0, 0.104], ["Ga", 0.6667, 0.3333, 0.104], ["Ga", 0.8333, 0.6667, 0.104], ["Ga", 0.8333, 0.1667, 0.104], ["N", 0.1667, 0.6667, 0.1169], ["N", 0.3333, 1.0, 0.1169], ["N", 0.1667, 0.1667, 0.1169], ["N", 0.3333, 0.5, 0.1169], ["N", 0.5, 0.8333, 0.1169], ["N", 0.5, 0.3333, 0.1169], ["N", 0.6667, 0.6667, 0.1169], ["N", 0.8333, 1.0, 0.1169], ["N", 0.6667, 0.1667, 0.1169], ["N", 0.8333, 0.5, 0.1169], ["N", 0.0, 0.8333, 0.1169], ["N", 1.0, 0.3333, 0.1169], ["Ga", 0.1667, 0.6667, 0.156], ["Ga", 0.3333, 1.0, 0.156], ["Ga", 0.1667, 0.1667, 0.156], ["Ga", 0.3333, 0.5, 0.156], ["Ga", 0.5, 0.8333, 0.156], ["Ga", 0.5, 0.3333, 0.156], ["Ga", 0.6667, 0.6667, 0.156], ["Ga", 0.8333, 1.0, 0.156], ["Ga", 0.6667, 0.1667, 0.156], ["Ga", 0.8333, 0.5, 0.156], ["Ga", 0.0, 0.8333, 0.156], ["Ga", 1.0, 0.3333, 0.156], ["N", 0.0, 0.5, 0.1689], ["N", 0.1667, 0.8333, 0.1689], ["N", 0.0, 0.0, 0.1689], ["N", 0.1667, 0.3333, 0.1689], ["N", 0.3333, 0.6667, 0.1689], ["N", 0.3333, 0.1667, 0.1689], ["N", 0.5, 0.5, 0.1689], ["N", 0.6667, 0.8333, 0.1689], ["N", 0.5, 0.0, 0.1689], ["N", 0.6667, 0.3333, 0.1689], ["N", 0.8333, 0.6667, 0.1689], ["N", 0.8333, 0.1667, 0.1689], ["Ga", 0.0, 0.5, 0.2081], ["Ga", 0.1667, 0.8333, 0.2081], ["Ga", 0.0, 0.0, 0.2081], ["Ga", 0.1667, 0.3333, 0.2081], ["Ga", 0.3333, 0.6667, 0.2081], ["Ga", 0.3333, 0.1667, 0.2081], ["Ga", 0.5, 0.5, 0.2081], ["Ga", 0.6667, 0.8333, 0.2081], ["Ga", 0.5, 0.0, 0.2081], ["Ga", 0.6667, 0.3333, 0.2081], ["Ga", 0.8333, 0.6667, 0.2081], ["Ga", 0.8333, 0.1667, 0.2081], ["N", 0.1667, 0.6667, 0.2209], ["N", 0.3333, 1.0, 0.2209], ["N", 0.1667, 0.1667, 0.2209], ["N", 0.3333, 0.5, 0.2209], ["N", 0.5, 0.8333, 0.2209], ["N", 0.5, 0.3333, 0.2209], ["N", 0.6667, 0.6667, 0.2209], ["N", 0.8333, 1.0, 0.2209], ["N", 0.6667, 0.1667, 0.2209], ["N", 0.8333, 0.5, 0.2209], ["N", 0.0, 0.8333, 0.2209], ["N", 1.0, 0.3333, 0.2209], ["H", 0.3333, 1.0, 0.2413], ["H", 0.1667, 0.1667, 0.2413], ["H", 0.3333, 0.5, 0.2413], ["H", 0.5, 0.8333, 0.2413], ["H", 0.6667, 0.6667, 0.2413], ["H", 0.6667, 0.1667, 0.2413], ["H", 0.8333, 0.5, 0.2413], ["H", 0.0, 0.8333, 0.2413], ["H", 1.0, 0.3333, 0.2413], ["O", 0.4193, 0.0084, 0.8287], ["O", 0.1756, 0.5396, 0.9229], ["O", 0.8153, 0.3276, 0.7392], ["P", 0.4315, 0.9648, 0.6506], ["Ba", 0.9142, 0.7094, 0.838], ["P", 0.9243, 0.1897, 0.8769], ["O", 0.0249, 0.3512, 0.7129], ["O", 0.9911, 0.9472, 0.7949], ["P", 0.3993, 0.4043, 0.7425], ["O", 0.3576, 0.5111, 0.6398], ["O", 0.1431, 0.2727, 0.8088], ["O", 0.4823, 0.544, 0.8869], ["Ba", 0.8079, 0.988, 0.6346], ["Ba", 0.2568, 0.1204, 0.7948], ["N", 0.9196, 0.3352, 0.8783], ["O", 0.9173, 0.6002, 0.6535], ["O", 0.49, 0.2989, 0.6406], ["P", 0.8864, 0.5331, 0.6816], ["O", 0.9752, 0.8251, 0.7501], ["O", 0.4895, 0.5421, 0.9621], ["O", 0.5717, 0.9775, 0.7968], ["O", 0.2435, 0.361, 0.8546], ["O", 0.4204, 0.9092, 0.5921], ["N", 0.8682, 0.3781, 0.6776], ["Ba", 0.8702, 0.5119, 0.9258], ["O", 0.6953, 0.7868, 0.6722], ["O", 0.6703, 0.2949, 0.9627], ["Ba", 0.304, 0.6253, 0.8664], ["Ba", 0.8532, 0.9334, 0.7117], ["Ba", 0.9253, 0.3844, 0.6245], ["O", 0.8135, 0.6994, 0.5999], ["O", 0.3817, 0.1528, 0.6001], ["O", 0.8082, 0.1349, 0.6946], ["P", 0.1687, 0.005, 0.9528], ["N", 0.7861, 0.1359, 0.9609], ["O", 0.0312, 0.4981, 0.964], ["Ba", 0.2885, 0.2663, 0.8981], ["P", 0.4203, 0.9012, 0.805], ["Ba", 0.2205, 0.1984, 0.6441], ["N", 0.4597, 0.8426, 0.6387], ["O", 0.8582, 0.6433, 0.9631], ["O", 0.1802, 0.3861, 0.9622], ["P", 0.9681, 0.4485, 0.8541], ["P", 0.2598, 0.1522, 0.7111], ["Ba", 0.062, 0.7954, 0.62], ["O", 0.5254, 0.3942, 0.7336], ["O", 0.3402, 0.8905, 0.8739], ["O", 0.2884, 0.9475, 0.6469], ["O", 0.0332, 0.9994, 0.9636], ["O", 0.6784, 0.7946, 0.9636], ["N", 0.6589, 0.3238, 0.6019], ["O", 0.2968, 0.1419, 0.9633], ["P", 0.5727, 0.6744, 0.945], ["P", 0.521, 0.2281, 0.6175], ["O", 0.3638, 0.1255, 0.8645], ["O", 0.6203, 0.136, 0.9227], ["P", 0.9276, 0.2795, 0.6869], ["O", 0.3687, 0.7581, 0.8178], ["O", 0.319, 0.8968, 0.7834], ["O", 0.0175, 0.2651, 0.6651], ["O", 0.7416, 0.5072, 0.6907], ["P", 0.3116, 0.9777, 0.8538], ["P", 0.893, 0.837, 0.7746], ["O", 0.2589, 0.2703, 0.7298], ["Ba", 0.1867, 0.8074, 0.7341], ["P", 0.1124, 0.3076, 0.8369], ["P", 0.969, 0.3707, 0.742], ["Ba", 0.3581, 0.8652, 0.9265], ["O", 0.0419, 0.597, 0.8665], ["O", 0.513, 0.0301, 0.9655], ["O", 0.3597, 0.2273, 0.6881], ["O", 0.059, 0.5259, 0.7497], ["P", 0.4626, 0.8153, 0.6077], ["P", 0.345, 0.5125, 0.6096], ["O", 0.2045, 0.3852, 0.5998], ["O", 0.4731, 0.9734, 0.6799], ["O", 0.3755, 0.3821, 0.7726], ["O", 0.7747, 0.0677, 0.8817], ["Ba", 0.7864, 0.5431, 0.7449], ["N", 0.976, 0.1691, 0.8477], ["O", 0.6648, 0.6437, 0.9247], ["O", 0.6105, 0.8427, 0.5986], ["O", 0.8364, 0.4286, 0.8392], ["O", 0.8414, 0.1611, 0.5998], ["O", 0.3967, 0.534, 0.7329], ["O", 0.9963, 0.6273, 0.702], ["O", 0.7486, 0.6768, 0.8781], ["Ba", 0.6392, 0.2114, 0.8712], ["O", 0.3103, 0.0741, 0.7291], ["O", 0.1122, 0.0611, 0.7003], ["N", 0.0812, 0.4386, 0.8339], ["O", 0.2912, 0.6515, 0.9656], ["O", 0.0332, 0.0139, 0.6042], ["Ba", 0.8452, 0.094, 0.7973], ["O", 0.0343, 0.5899, 0.5944], ["P", 0.6563, 0.1514, 0.9525], ["Ba", 0.6652, 0.5707, 0.64], ["Ba", 0.4557, 0.6883, 0.6835], ["O", 0.7919, 0.882, 0.7633], ["O", 0.1702, 0.001, 0.9228], ["Ba", 0.8374, 0.9762, 0.9249], ["O", 0.5396, 0.1064, 0.6341], ["O", 0.6255, 0.4317, 0.898], ["O", 0.0214, 0.187, 0.8991], ["O", 0.1682, 0.9137, 0.8416], ["O", 0.4671, 0.4982, 0.5974], ["O", 0.1793, 0.8782, 0.9641], ["O", 0.8171, 0.693, 0.7882], ["Ba", 0.5935, 0.2277, 0.7007], ["Ba", 0.2391, 0.5158, 0.7845], ["N", 0.3507, 0.6546, 0.5981], ["P", 0.6255, 0.5694, 0.8941], ["P", 0.1711, 0.5151, 0.9525], ["O", 0.498, 0.7304, 0.9286], ["O", 0.9955, 0.2811, 0.7613]]}, "definitions": "The barrier for holes is the channel's valence edge less the insulator's, and that for electrons is the insulator's conduction edge less the channel's. By our own rule, the glass's valence edge passes over one filled level for every 20 anions, which in oxides usually puts it 0.2 to 0.7 eV under the highest, and with nitrogen can put it further. Its conduction edge passes over up to as many empty levels that are spread over fewer than ten atoms.", "run_times": ["r²SCAN and HSE06 on the channel's crystal (4 atoms): 11 s on 16 vCPUs (Intel Xeon).", "melt, quench and vibrations of the glass with PET-MAD, 6 runs (101 atoms): 1,425 to 1,992 s each on 4 vCPUs (AMD EPYC).", "r²SCAN relaxation of the glass in the DFT code, 4 runs (101 atoms): 252 to 942 s each on 16 vCPUs (Intel Xeon).", "levels of the glass in the DFT code, once with HSE06 and twice with dielectric-dependent PBE0, 4 runs (101 atoms): 474 to 612 s each on 16 vCPUs (Intel Xeon).", "r²SCAN relaxation of the glass in the DFT code, with no result, 2 runs: 806 to 1,921 s each on 16 vCPUs (Intel Xeon).", "melt and quench of the insulator on the channel with PET-MAD, 10 runs (283 atoms): 551 to 1,664 s each on 16 vCPUs (AMD EPYC, Intel Xeon).", "r²SCAN relaxation of the stack in the DFT code, 10 runs (373 atoms): 725 to 2,086 s each on 16 vCPUs (Intel Xeon)."]}